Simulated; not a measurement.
{"formula": "K2Fe2SeS3", "space_group": "P1", "property": "effective masses", "method": {"name": "r²SCAN+rVV10 without spin–orbit coupling or phonons, as the bare bands' conductivity masses, averaged over each edge's carriers at 300 K", "program": "The DFT code and BoltzTraP2 26.3.1"}, "notes": ["A carrier's mass is the harmonic mean over directions.", "The distance to the next band is the least at one k-point, among the states within 0.1 eV of the edge.", "A density-of-states mass is that of one band with both spins which would hold as many carriers.", "The moments are held in their order, which a real crystal may have lost at 300 K. Another order, even of nearly the same energy, can halve or double a heavy mass.", "Coordinates of k are in the reciprocal axes of the conventional cell.", "The remaining notes are on the crystal's structure and ground state.", "Without a U, the gap in r²SCAN+rVV10 of a compound with moments on an open d shell can be several times too narrow.", "r²SCAN+rVV10 can choose the wrong magnetic order, or give one to a crystal that really has none."], "caution": "Some of these results are doubtful; see the notes after them.", "structure": {"cell": {"a": 5.455, "b": 6.65, "c": 6.669, "alpha": 115.98, "beta": 101.68, "gamma": 102.89}, "sites": [["K", "1a", 0, 0, 0], ["K", "1a", 0.5073, 0.2649, 0.7015], ["Fe", "1a", 0.0107, 0.6316, 0.3636], ["Fe", "1a", 0.5161, 0.6381, 0.3548], ["Se", "1a", 0.1538, 0.5516, 0.0332], ["S", "1a", 0.3666, 0.7169, 0.6574], ["S", "1a", 0.6508, 0.3264, 0.2674], ["S", "1a", 0.875, 0.9425, 0.4507]], "relaxed_in": "r²SCAN+rVV10", "starting_structure": "a calculated one from the Materials Project"}, "values": {"electron_mass_mₑ": 4.7, "electron_masses_by_direction_mₑ": {"at 4° from a": 2.2, "at 20° from [011]": 8.4, "at 6° from [01−1]": 14}, "electron_density_of_states_mass_mₑ": 4.7, "effective_density_of_conduction_states_at_300_K_per_cm3": 2.6e+20, "conduction_bottom_at": "zone-boundary point k = (0, 0.5, −0.5)", "distance_to_the_next_conduction_band_of_its_spin_eV": 0.04, "distance_to_the_conduction_bottom_of_the_other_spin_eV": 0.01, "hole_mass_mₑ": 1.3, "hole_masses_by_direction_mₑ": {"at 15° from a": 0.73, "at 6° from [01−1]": 1.3, "at 10° from [111]": 5.6}, "hole_density_of_states_mass_mₑ": 2.0, "effective_density_of_valence_states_at_300_K_per_cm3": 7.2e+19, "valence_top_at": "zone-boundary point k = (0.5, 0, 0)", "distance_to_the_next_valence_band_of_its_spin_eV": 0.22, "distance_to_the_valence_top_of_the_other_spin_eV": 0.01}, "ground_state": {"method": "r²SCAN+rVV10", "program": "dft", "energy_above_hull_meV_per_atom": 1, "magnetic_order": "ferrimagnetic"}, "notes_on_the_results": {"notes": ["HSE06 puts the conduction bottom at zone-boundary point k = (0, 0, 0.5), so the electrons' masses may differ from these.", "The gap of these bands, 1.17 eV, is well under HSE06's, 2.27, but HSE06 can overstate the gaps of such compounds, so either may be the nearer.", "The remaining notes are on the crystal's structure and ground state.", "Its opposed Fe moments are equal, as in an antiferromagnet, and it counts as ferrimagnetic only because no symmetry relates their sites."], "on_the_method": {"known_error": "We have no test on magnets or on bands as narrow as its electrons', whose masses depend strongly on the functional, and whose real carriers often hop as small polarons."}}, "run_times": {"this_property": ["r²SCAN+rVV10 single point with band energies, 6 runs (8 atoms, 252 k-points, spin-polarised): from 25 s (bands at 1 k-point) to 2.1 min (bands at 320 k-points) on 16 vCPUs (Intel Xeon), summing to 6.1 min.", "BoltzTraP2, band interpolation and Boltzmann transport (8 atoms, 12 bands, 677 irreducible k-points): 20 s on 4 vCPUs (AMD EPYC).", "Together these used 99 vCPU-minutes."]}}